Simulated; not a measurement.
{"subject": "A step of wet etching: the Si–C bond of Si(OH)₃–CH₂F, attacked in water by F⁻, with 3 further water molecules", "context": "The cluster is a free molecule that stands for one site of a low-k film, as made or after a plasma, with no lattice to hold it. The etchant is met in ammonium fluoride and buffered HF. Clusters and etchants are crossed systematically, so this needn't be a workable etch, and one step's rate isn't a film's etch rate.", "cluster_smiles": "O[Si:1](O)(O)[CH2:2]F", "etchant_smiles": "[F-:3]", "numbered_atoms": "1 is the centre, 2 leaves it, and 3 or an atom like it attacks. Protons on N, O, S and halogens are free to move, so the names are of the starting forms.", "total_charge": -1, "method": {"search": "A learned potential (OrbMol-v2), with a correction for the solvent that we fitted to DFT, searched at random for the complexes, intermediates and saddles, with protons passing directly or by way of the other molecules. It kept only paths on which the named etchant breaks the named bond, though a water may bind the centre too, and which leave the cluster's other bonds whole. So an attack by another of the molecules, on another bond or on a capping group may be faster. Most of that search ran on a quicker network that we taught to copy the potential, which then refined the lowest. All structures are closed shells, so no path by way of radicals, or of the solid's own electrons and holes, was searched.", "structures_and_vibrations": "B3LYP-D4 in PySCF, in a C-PCM continuum of water with SMD's radii (but at least 2 Å for metals), then converged the lowest candidates, followed each saddle downhill to both its ends by relaxations in short steps, and gave the vibrations, by differences of its forces. Its basis is def2-SVP on H to F, and def2-TZVP on heavier atoms without the main groups' f functions, with diffuse functions on N, chalcogens and halogens. Every structure, vibration and energy here is from DFT or beyond. ", "energies": "Final energies are single points by PySCF, in the def2-TZVPD basis with density fitting, in SMD's continuum of water at 25 °C, with SMD18's radii for Br and I and at least 2 Å for each metal. Elements past Kr have def2's scalar-relativistic core potentials, and there is no other relativity, no spin–orbit coupling and no counterpoise correction. The second continuum is C-PCM, with 1.2 times the van der Waals radii (1.32 Å for H, and at least 2.4 Å for metals) and no surface tensions. The values in a vacuum are on the same structures. There most ions with two or more negative charges don't bind their last electrons, which only the basis holds in. CCSD(T) is a composite estimate of its basis limit in a vacuum, with ωB97M-V's solvation energy added: Hartree–Fock in quadruple zeta, MP2's correlation extrapolated from triple and quadruple zeta (both by PySCF), and Psi4's DLPNO-CCSD(T) less its local MP2 in triple zeta, with its normal cut-offs, but for a tight one on pairs and looser ones on triples. The bases are jun-cc-pV(n+d)Z for H, B to F and Al to Cl, cc-pwCVnZ for the d block, and aug-cc-pwCVnZ less its highest diffuse shell for the heavier p block, with core potentials from Cu on. The d block's outer cores and the heavier p block's d shells are correlated, and other cores are frozen. On 14 small reactions of ours, the local approximation was 0.014 eV (0.6% of their mean size) from canonical CCSD(T) on average, and at most 0.04 eV (3%), and bound every complex a little too weakly.", "charges_and_bond_orders": "Charges, Wiberg's bond orders (both in intrinsic atomic orbitals) and frontier levels are ωB97M-V's in SMD. Atoms are numbered by their lines in that point's own structure, and angles are in degrees.", "free_energies": "A free energy adds to each method's energy the zero-point and thermal terms of a rigid rotor and harmonic oscillator, with Grimme's free-rotor entropy for soft modes, at 1 mol/L. Each state is the lowest arrangement that was found for it, with no symmetry number or entropy of conformers, so values are for one bond. Changes of conformer and of hydrogen bonds, the moves of protons away from an intermediate's centre or within the reactants' and products' complexes, and a metal's uptake of water are all taken to be fast.", "barriers_and_rates": "The barrier is the largest rise in free energy along the path, from the separate reactants, their complex, or any intermediate that is reached before that rise's top. B3LYP-D4, with estimated thermal terms, judges which minima off the path are so reached. But where such a minimum seemed deep enough to raise the barrier, and its way in lay within about 30 kJ/mol of that top, ωB97M-V at 25 °C settles it for all methods. Every method's barrier is along the path that is lowest by ωB97M-V, which needn't be its own lowest. Rates are Eyring's, with no tunnelling or recrossing. The continuum is that of pure water at 25 °C at every temperature, which is a rough stand-in for a hot or concentrated bath, and its own entropy is counted in the energy. Bringing molecules together costs a gas's entropy here, so a barrier from the separate reactants probably grows too fast with temperature, by roughly 15 kJ/mol in 100 K, and these rates give no reliable activation energy."}, "known_errors": "These calculations missed their check against measurements, in every method. On 31 measured rates of molecules in water, ωB97M-V's barriers are 13 kJ/mol (17%) off on average, which is over a hundredfold in rate. It orders 49 of 53 clearly different pairs of molecules' rates rightly, but its differences are about as far off as the measured ones are large. Against 19 etch rates of Si, Ge and their compounds, each taken as one site's barrier, it's 27 kJ/mol (30%) off, and orders only 16 of 21 clear pairs rightly, so it doesn't predict selectivities. Its 22 activation energies are 30 kJ/mol (51%) too low on average. No molecule tested an oxidation, fluoride's attack on Si, or any bond of Si or Ge but Si–O, and nothing tested HfO₂, ZrO₂, a low-k film or any III–V compound but AlN. In our own tests, three new searches in place of the one, with an earlier and less thorough way of following them up, moved 102 barriers by 4 kJ/mol (6%) on average, 13 of them by over 10, and by at most 26. Converging and vibrating the structures again in a triple-zeta basis on every atom moved 21 smaller cases' barriers by 1.2 kJ/mol (1.4%) on average, and by at most 4. The forces leave out the grid's response. Adding it, on a finer grid, moved 34 structures' free energies by 0.3 kJ/mol on average (0.4% of a typical barrier), and by at most 3.", "separate_reactants": {"about": "The zero of every level is the cluster alone at 1 mol/L, and the etchant together with its waters at 1 mol/L, each in the continuum.", "cluster": {"centre": "Si2", "centre's_charge": 1.86, "centre's_neighbours": [{"atoms": "Si2–C5", "group": "CH₂(F), which leaves", "length_ang": 1.875, "bond_order": 0.74, "charge": -0.39}, {"atoms": "Si2–O1", "group": "OH", "length_ang": 1.636, "bond_order": 0.77, "charge": -0.91, "hydrogen_bonds_accepted": 0, "angle_from_the_leaving_atom": 106}, {"atoms": "Si2–O3", "group": "OH", "length_ang": 1.642, "bond_order": 0.74, "charge": -0.92, "hydrogen_bonds_accepted": 0, "angle_from_the_leaving_atom": 109}, {"atoms": "Si2–O4", "group": "OH", "length_ang": 1.639, "bond_order": 0.75, "charge": -0.92, "hydrogen_bonds_accepted": 0, "angle_from_the_leaving_atom": 113}], "highest_filled_eV": -10.882, "lowest_empty_eV": 0.704}, "etchant_with_its_waters": {"molecules": "F⁻ + 3 H₂O", "highest_filled_eV": -11.043, "imaginary_modes_counted_as_real_per_cm": ["44i"]}}, "mechanism": "associative: the centre takes a new group, and the bond breaks afterwards", "lowest_path_found": [{"point": "the reactants' complex", "molecules": "SiCH₅O₃F + F⁻ + 3 H₂O", "free_energy_at_25_C_kJ_per_mol": {"ωB97M-V": 10.2, "PBE0-D3(BJ)": 3.6, "r²SCAN-D4": -0.5, "LC-ωPBE-D3(BJ)": 13.3, "CCSD(T)": 13.5, "ωB97M-V in C-PCM": 1.0}, "energy_without_thermal_terms_by_ωB97M-V_kJ_per_mol": -63.7, "centre": "Si2", "centre's_charge": 1.81, "centre's_neighbours": [{"atoms": "Si2–C5", "group": "CH₂(F), which leaves", "length_ang": 1.878, "bond_order": 0.76, "charge": -0.37}, {"atoms": "Si2–O1", "group": "OH", "length_ang": 1.639, "bond_order": 0.77, "charge": -0.95, "hydrogen_bonds_accepted": 0, "angle_from_the_leaving_atom": 108}, {"atoms": "Si2–O3", "group": "OH", "length_ang": 1.638, "bond_order": 0.77, "charge": -0.95, "hydrogen_bonds_accepted": 0, "angle_from_the_leaving_atom": 106}, {"atoms": "Si2–O4", "group": "OH", "length_ang": 1.639, "bond_order": 0.77, "charge": -0.95, "hydrogen_bonds_accepted": 0, "angle_from_the_leaving_atom": 108}]}, {"point": "saddle 1", "what": "Between the two ends of its descents, Si2–F7 forms.", "unstable_mode_per_cm": "109i", "that_mode_mostly_changes": ["Si2–F7"], "free_energy_at_25_C_kJ_per_mol": {"ωB97M-V": 28.9, "PBE0-D3(BJ)": 35.4, "r²SCAN-D4": 26.1, "LC-ωPBE-D3(BJ)": 38.4, "CCSD(T)": 31.7, "ωB97M-V in C-PCM": 31.0}, "energy_without_thermal_terms_by_ωB97M-V_kJ_per_mol": -42.5, "centre": "Si2", "centre's_charge": 1.81, "centre's_neighbours": [{"atoms": "Si2–C5", "group": "CH₂(F), which leaves", "length_ang": 1.893, "bond_order": 0.73, "charge": -0.38}, {"atoms": "Si2–O1", "group": "OH", "length_ang": 1.676, "bond_order": 0.68, "charge": -0.94, "hydrogen_bonds_accepted": 0, "angle_from_the_leaving_atom": 104}, {"atoms": "Si2–O3", "group": "OH", "length_ang": 1.657, "bond_order": 0.73, "charge": -0.92, "hydrogen_bonds_accepted": 0, "angle_from_the_leaving_atom": 118}, {"atoms": "Si2–O4", "group": "OH", "length_ang": 1.66, "bond_order": 0.72, "charge": -0.92, "hydrogen_bonds_accepted": 0, "angle_from_the_leaving_atom": 115}, {"atoms": "Si2–F7", "group": "F", "length_ang": 2.253, "bond_order": 0.18, "charge": -0.66, "hydrogen_bonds_accepted": 2, "angle_from_the_leaving_atom": 78}]}, {"point": "intermediate 1", "what": "an adduct", "molecules": "SiCH₅O₃F₂⁻ + 3 H₂O", "free_energy_at_25_C_kJ_per_mol": {"ωB97M-V": 21.1, "PBE0-D3(BJ)": 26.0, "r²SCAN-D4": 17.3, "LC-ωPBE-D3(BJ)": 31.2, "CCSD(T)": 20.5, "ωB97M-V in C-PCM": 13.7}, "energy_without_thermal_terms_by_ωB97M-V_kJ_per_mol": -59.6, "centre": "Si2", "centre's_charge": 1.81, "centre's_neighbours": [{"atoms": "Si2–C5", "group": "CH₂(F), which leaves", "length_ang": 1.908, "bond_order": 0.71, "charge": -0.38}, {"atoms": "Si2–O1", "group": "OH", "length_ang": 1.695, "bond_order": 0.67, "charge": -0.89, "hydrogen_bonds_accepted": 1, "angle_from_the_leaving_atom": 118}, {"atoms": "Si2–O3", "group": "OH", "length_ang": 1.746, "bond_order": 0.57, "charge": -0.91, "hydrogen_bonds_accepted": 1, "angle_from_the_leaving_atom": 95}, {"atoms": "Si2–O4", "group": "OH", "length_ang": 1.694, "bond_order": 0.68, "charge": -0.89, "hydrogen_bonds_accepted": 1, "angle_from_the_leaving_atom": 124}, {"atoms": "Si2–F7", "group": "F", "length_ang": 1.782, "bond_order": 0.43, "charge": -0.67, "hydrogen_bonds_accepted": 0, "angle_from_the_leaving_atom": 85}]}, {"point": "saddle 2", "what": "Between the two ends of its descents, Si2–C5 breaks and H11 moves from O1 to C5.", "unstable_mode_per_cm": "395i", "that_mode_mostly_changes": ["C5–H11"], "free_energy_at_25_C_kJ_per_mol": {"ωB97M-V": 126.8, "PBE0-D3(BJ)": 134.2, "r²SCAN-D4": 121.1, "LC-ωPBE-D3(BJ)": 148.7, "CCSD(T)": 127.2, "ωB97M-V in C-PCM": 118.9}, "energy_without_thermal_terms_by_ωB97M-V_kJ_per_mol": 56.0, "centre": "Si2", "centre's_charge": 1.95, "centre's_neighbours": [{"atoms": "Si2–C5", "group": "CH₂(F), which leaves", "length_ang": 2.772, "bond_order": 0.15, "charge": -0.52}, {"atoms": "Si2–O1", "group": "OH", "length_ang": 1.646, "bond_order": 0.72, "charge": -0.94, "hydrogen_bonds_accepted": 1, "angle_from_the_leaving_atom": 72}, {"atoms": "Si2–O3", "group": "OH", "length_ang": 1.644, "bond_order": 0.73, "charge": -0.9, "hydrogen_bonds_accepted": 1, "angle_from_the_leaving_atom": 80}, {"atoms": "Si2–O4", "group": "OH", "length_ang": 1.64, "bond_order": 0.75, "charge": -0.91, "hydrogen_bonds_accepted": 0, "angle_from_the_leaving_atom": 86}, {"atoms": "Si2–F7", "group": "F", "length_ang": 1.624, "bond_order": 0.59, "charge": -0.6, "hydrogen_bonds_accepted": 0, "angle_from_the_leaving_atom": 174}], "other_changing_bonds": [{"atoms": "O1–H11", "length_ang": 1.032, "bond_order": 0.64}, {"atoms": "C5–H11", "length_ang": 1.823, "bond_order": 0.17}]}, {"point": "the products' complex", "molecules": "SiH₂O₃F⁻ + CH₃F + 3 H₂O", "free_energy_at_25_C_kJ_per_mol": {"ωB97M-V": -78.4, "PBE0-D3(BJ)": -74.8, "r²SCAN-D4": -88.6, "LC-ωPBE-D3(BJ)": -67.0, "CCSD(T)": -83.2, "ωB97M-V in C-PCM": -80.2}, "energy_without_thermal_terms_by_ωB97M-V_kJ_per_mol": -149.7, "centre": "Si2", "centre's_charge": 1.92, "centre's_neighbours": [{"atoms": "Si2–C5", "group": "CH₃(F), which leaves", "length_ang": 3.837, "bond_order": 0, "charge": -0.11}, {"atoms": "Si2–O1", "group": "OH", "length_ang": 1.654, "bond_order": 0.71, "charge": -0.94, "hydrogen_bonds_accepted": 0}, {"atoms": "Si2–O3", "group": "OH", "length_ang": 1.641, "bond_order": 0.74, "charge": -0.96, "hydrogen_bonds_accepted": 0}, {"atoms": "Si2–O4", "group": "O", "length_ang": 1.577, "bond_order": 0.99, "charge": -1.1, "hydrogen_bonds_accepted": 2}, {"atoms": "Si2–F7", "group": "F", "length_ang": 1.633, "bond_order": 0.58, "charge": -0.61, "hydrogen_bonds_accepted": 0}]}], "barrier": {"at_25_C_kJ_per_mol": {"ωB97M-V": 126.8, "PBE0-D3(BJ)": 134.2, "r²SCAN-D4": 121.6, "LC-ωPBE-D3(BJ)": 148.7, "CCSD(T)": 127.2, "ωB97M-V in C-PCM": 118.9}, "range_over_the_methods_kJ_per_mol": 29.8, "that_range_as_percent_of_ωB97M-V's_barrier": 24, "by_ωB97M-V_it_runs": "from the separate reactants to saddle 2", "its_parts_by_ωB97M-V_kJ_per_mol": {"energy_in_a_vacuum": -42.6, "the_continuum": 98.7, "zero_point_energy": 10.0, "thermal_enthalpy": -4.7, "minus_T_times_entropy": 65.4}, "the_same_rise_by_the_structures'_B3LYP-D4_kJ_per_mol": 150.8}, "rates": [{"celsius": 25, "barrier_by_ωB97M-V_kJ_per_mol": 126.8, "log10_of_the_rate_per_second_with_1_mol_per_L_of_etchant": {"ωB97M-V": -9.4, "PBE0-D3(BJ)": -10.7, "r²SCAN-D4": -8.5, "LC-ωPBE-D3(BJ)": -13.3, "CCSD(T)": -9.5, "ωB97M-V in C-PCM": -8.0}, "log10_of_the_dilute_rate_constant_from_the_separate_reactants_by_ωB97M-V_L_per_mol_s": -9.4}, {"celsius": 80, "barrier_by_ωB97M-V_kJ_per_mol": 138.3, "log10_of_the_rate_per_second_with_1_mol_per_L_of_etchant": {"ωB97M-V": -7.6, "PBE0-D3(BJ)": -8.7, "r²SCAN-D4": -6.8, "LC-ωPBE-D3(BJ)": -10.8, "CCSD(T)": -7.7, "ωB97M-V in C-PCM": -6.4}}], "net_reaction": {"about": "That bond's reaction with the neutral reagent, between separate molecules in the continuum with no explicit water, each at 1 mol/L but for water, which is pure. Against eight measured equilibria, ωB97M-V's net reactions are 28 kJ/mol (109%) too favourable for the four in which HF replaces a borate's OH, and 6 (47%) off on average for the rest. Against the NBS tables (Wagman et al., J. Phys. Chem. Ref. Data 11, Suppl. 2, 1982), ωB97M-V in SMD hydrates a lone HF 14 kJ/mol (43%) too weakly, and a water 4 kJ/mol (16%) too strongly, which by itself makes the side with HF too high.", "smiles": "F + O[Si](O)(O)CF >> CF + O[Si](O)(O)F", "free_energy_at_25_C_kJ_per_mol": {"ωB97M-V": -156.1, "PBE0-D3(BJ)": -150.4, "r²SCAN-D4": -161.5, "LC-ωPBE-D3(BJ)": -151.7, "CCSD(T)": -159.1, "ωB97M-V in C-PCM": -160.0}, "energy_without_thermal_terms_by_ωB97M-V_kJ_per_mol": -153.1}, "starts_in_the_search": 7640, "series": ["Si(OH)₃ bound to an organic group, in which what changes is the group that leaves", "Si(OH)₃–CH₂F with each etchant"], "structures_ang": {"the separate cluster": ["O 1.624 0.644 -0.547", "Si 0.092 0.082 -0.431", "O -0.159 -1.350 -1.194", "O -0.891 1.176 -1.152", "C -0.246 -0.119 1.402", "F -0.070 1.118 2.080", "H 1.979 0.922 -1.405", "H 0.346 -2.134 -0.927", "H -1.829 0.965 -1.280", "H -1.281 -0.452 1.587", "H 0.435 -0.851 1.867"], "the reactants' complex": ["O 0.307 1.768 -0.277", "Si -0.782 0.725 -0.919", "O -1.825 0.158 0.210", "O -0.040 -0.490 -1.730", "C -1.832 1.679 -2.150", "F -1.010 2.323 -3.120", "F 1.509 -1.479 1.855", "O -1.020 -1.913 1.692", "O 2.136 -1.596 -0.637", "O 1.460 1.086 2.038", "H 0.736 1.539 0.595", "H -1.556 -0.635 0.755", "H 0.793 -0.887 -1.349", "H -2.430 2.463 -1.659", "H -2.522 1.017 -2.699", "H -0.027 -1.793 1.764", "H -1.145 -2.756 1.233", "H 2.925 -1.050 -0.763", "H 1.941 -1.560 0.346", "H 1.483 0.083 2.021", "H 0.898 1.317 2.793"], "saddle 1": ["O -1.063 -3.330 0.341", "Si -0.994 -1.657 0.255", "O -1.981 -1.502 -1.066", "O -1.636 -1.244 1.730", "C 0.850 -1.287 0.039", "F 1.644 -2.469 0.159", "F -0.974 0.585 0.031", "O 0.053 1.552 -2.182", "O 0.472 2.032 1.673", "O 1.785 3.117 -0.586", "H -0.410 -3.754 0.915", "H -2.132 -0.573 -1.298", "H -1.686 -0.285 1.856", "H 1.217 -0.584 0.800", "H 1.064 -0.862 -0.953", "H -0.352 1.154 -1.367", "H 0.512 0.816 -2.614", "H -0.086 1.456 1.086", "H 1.041 1.415 2.156", "H 1.257 2.614 -1.244", "H 1.418 2.804 0.270"], "intermediate 1": ["O 1.615 0.481 -0.860", "Si 0.100 -0.227 -1.137", "O -0.714 0.913 -0.096", "O -0.372 -1.483 -0.102", "C -0.854 0.256 -2.717", "F -1.690 1.411 -2.573", "F 0.881 -1.446 -2.176", "O -1.349 1.107 2.505", "O 2.446 0.395 1.828", "O 0.225 -1.192 2.605", "H 2.325 0.037 -1.347", "H -1.033 1.694 -0.571", "H -0.047 -2.344 -0.402", "H -0.159 0.484 -3.541", "H -1.512 -0.564 -3.047", "H -1.149 1.048 1.530", "H -2.299 0.933 2.578", "H 1.736 -0.175 2.198", "H 2.188 0.486 0.884", "H -0.361 -0.422 2.781", "H 0.024 -1.393 1.662"], "saddle 2": ["O 0.879 0.154 -1.360", "Si 0.278 1.557 -0.744", "O -0.849 1.411 0.444", "O 1.308 2.826 -0.605", "C 1.822 0.350 1.217", "F 0.688 0.005 2.159", "F -0.657 2.101 -1.955", "O -0.452 -2.457 1.332", "O -3.046 -0.218 -0.433", "O -0.969 -1.886 -1.387", "H 1.418 -0.072 -0.510", "H -0.521 0.944 1.241", "H 2.010 2.709 0.053", "H 2.309 1.195 1.740", "H 2.503 -0.512 1.349", "H -0.067 -1.611 1.628", "H -0.636 -2.320 0.378", "H -2.461 -0.887 -0.844", "H -2.409 0.426 -0.066", "H -0.272 -1.200 -1.522", "H -0.877 -2.515 -2.118"], "the products' complex": ["O -0.284 0.313 -2.611", "Si 1.011 0.162 -1.593", "O 1.185 1.596 -0.813", "O 1.011 -1.118 -0.673", "C -2.204 0.699 0.431", "F -2.518 0.036 -0.783", "F 2.223 0.118 -2.686", "O 1.113 -1.004 1.931", "O -1.149 -2.683 -0.687", "O 1.971 1.558 1.787", "H -1.154 0.249 -2.185", "H 1.520 1.591 0.121", "H -1.875 -2.042 -0.731", "H -1.876 1.717 0.181", "H -3.113 0.714 1.046", "H 1.050 -1.066 0.922", "H 0.197 -1.047 2.245", "H -1.401 0.136 0.923", "H -0.329 -2.111 -0.699", "H 2.932 1.562 1.909", "H 1.690 0.621 1.964"]}, "run_times": ["search by a learned potential (OrbMol-v2) plus a model of solvation, 3 runs (10 to 21 atoms): 62 to 1,029 s each on 16 vCPUs (AMD EPYC, Intel Xeon).", "convergence of saddles, with the descents to their ends, by B3LYP-D4 in C-PCM water, in PySCF, 2 runs (21 atoms): 303 to 411 s each on 8 vCPUs (AMD EPYC, Intel Xeon).", "relaxation of the lowest candidates by B3LYP-D4 in C-PCM water, in PySCF, 3 runs (21 atoms): 200 to 420 s each on 8 vCPUs (AMD EPYC, Intel Xeon).", "vibrations by B3LYP-D4 in C-PCM water, in PySCF, 5 runs (21 atoms): 285 to 551 s each on 16 vCPUs (AMD EPYC, Intel Xeon).", "relaxation of the lowest candidates by B3LYP-D4 in C-PCM water, in PySCF, 5 runs (2 to 11 atoms): 12 to 149 s each on 4 vCPUs (AMD EPYC, Intel Xeon).", "vibrations by B3LYP-D4 in C-PCM water, in PySCF, 5 runs (2 to 11 atoms): 7 to 157 s each on 4 vCPUs (AMD EPYC, Intel Xeon).", "search by a learned potential (OrbMol-v2) plus a model of solvation, 3 runs (2 to 8 atoms): 11 to 142 s each on 4 vCPUs (AMD EPYC).", "def2-TZVPD single points in PySCF, in four functionals in SMD water, and in ωB97M-V also in C-PCM and a vacuum, 10 runs (2 to 21 atoms): 11 to 525 s each on 4 vCPUs (AMD EPYC, Intel Xeon)."]}